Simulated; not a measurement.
{"formula": "NaTlAs2O6", "space_group": "C2/c", "property": "electric field gradients and quadrupole couplings", "method": {"name": "r²SCAN", "program": "dft", "known_error": "In our tests on 74 crystals, 83 quadrupole couplings of various elements lay typically 10% from the measured ones, and within 25% four times in five, though small ones can be far off."}, "notes": ["The gradients are for atoms at rest. Vzz is the tensor's principal value of largest size. A coupling is the size of eQVzz/h, for the isotope's tabulated quadrupole moment Q (Stone, IAEA, INDC(NDS)-0833, 2021). A site's number counts its element's sites in the structure's order.", "Spin–orbit coupling is left out, which can move the gradients at and beside Tl. In our tests it moved some heavy elements' by next to nothing, and Bi's in Bi₂Se₃ by over half.", "We haven't compared a gradient at Tl with measurement, so the known error doesn't cover it.", "The remaining notes are on the crystal's structure and ground state.", "The gap in r²SCAN is typically 20 to 30% too narrow, by our tests."], "structure": {"cell": {"a": 11.105, "b": 11.649, "c": 4.922, "beta": 93.81}, "sites": [["Na", "4e", 0, 0.2024, 0.25], ["Tl", "4e", 0, 0.6092, 0.25], ["As", "8f", 0.2173, 0.0859, 0.7455], ["O", "8f", 0.122, 0.186, 0.6451], ["O", "8f", 0.1357, 0.3943, 0.2511], ["O", "8f", 0.1772, 0.0462, 0.0773]], "relaxed_in": "r²SCAN", "starting_structure": "a calculated one from the Alexandria database"}, "values": {"sites": {"Na": {"Vzz_1e21_V_per_m2": -2.21, "asymmetry": 0.11, "isotope": "23Na", "quadrupole_coupling_size_MHz": 5.55, "highest_NQR_line_MHz": 2.78}, "Tl": {"Vzz_1e21_V_per_m2": 3.23, "asymmetry": 0.61}, "As": {"Vzz_1e21_V_per_m2": -19.1, "asymmetry": 0.52, "Vzz_axis": "at 27° to its shortest bond (to O)", "isotope": "75As", "quadrupole_coupling_size_MHz": 144, "highest_NQR_line_MHz": 75.1}, "O1": {"Vzz_1e21_V_per_m2": 14.7, "asymmetry": 0.23, "isotope": "17O", "quadrupole_coupling_size_MHz": 9.09, "highest_NQR_line_MHz": 2.7}, "O2": {"Vzz_1e21_V_per_m2": 14.2, "asymmetry": 0.15, "isotope": "17O", "quadrupole_coupling_size_MHz": 8.81, "highest_NQR_line_MHz": 2.63}, "O3": {"Vzz_1e21_V_per_m2": 13.6, "asymmetry": 0.77, "isotope": "17O", "quadrupole_coupling_size_MHz": 8.43, "highest_NQR_line_MHz": 2.32}}}, "ground_state": {"method": "r²SCAN", "program": "dft", "energy_above_hull_meV_per_atom": 58, "magnetic_order": "none"}, "notes_on_the_results": {"notes": ["By Löwdin's projections, As's p orbital along the axis of Vzz holds 0.66 electrons, and the two across it 0.67 each on average. These counts move charge from anions to cations, so they compare only between sites with like neighbours, and to about 0.03 electron. In our tests an imbalance of under 0.2 electron followed the gradient poorly."]}, "run_times": {"this_property": ["r²SCAN single point with electric field gradients (20 atoms, 135 k-points): 31 s on 16 vCPUs (Intel Xeon).", "r²SCAN single point (20 atoms, 135 k-points): 19 s on 16 vCPUs (Intel Xeon).", "Together these used 13 vCPU-minutes."]}}